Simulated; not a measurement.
{"formula": "RhPt", "space_group": "R-3m", "property": "magnetic ground state among collinear orders", "method": {"name": "r²SCAN", "program": "dft", "known_error": "On metals with no moment on V to Ni or in an f shell in our tests, it told rightly whether a magnet has a net moment or is an antiferromagnet in 4 of 7, gave moments to 7 of 18 that have no magnetic order, and made weak magnets' moments several times too large. Its competing phases and elements may have used any of our builds. Put on one zero, their energies agreed within 0.13 meV per atom in nine of ten, but about one magnetic run in fifty ended in another state."}, "notes": ["The values leave out spin–orbit coupling."], "structure": {"cell": {"a": 2.743, "c": 13.37}, "sites": [["Rh", "3a", 0, 0, 0], ["Pt", "3b", 0, 0, 0.5]], "relaxed_in": "r²SCAN", "starting_structure": "a calculated one from the Materials Project"}, "values": {"magnetic_order": "none", "kind_of_order_is_decided_in_this_method": true, "net_moment_μB_per_formula_unit": 0.0}, "ground_state": {"method": "r²SCAN", "program": "dft", "energy_above_hull_meV_per_atom": 26}, "notes_on_the_results": {"notes": ["The crystal lies 26 meV per atom above another structure of this formula, one from Alexandria in space group I4_1/amd.", "No lower state came from starting with parallel or opposed spins. The first, coarse run had moments, which died in the relaxation."]}}